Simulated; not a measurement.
{"formula": "SrBiO3", "space_group": "C2/c", "property": "Seebeck coefficient against doping and temperature", "of": {"carriers": "holes"}, "method": {"name": "Boltzmann equation at a constant relaxation time, on HSE06's bands with spin–orbit coupling, as our own script fitted them to its levels and r²SCAN's", "program": "The DFT code and BoltzTraP2 26.3.1", "known_error": "In our tests on 16 doped crystals with gaps under 1 eV in r²SCAN, it missed 66 measured coefficients by 20 μV/K in the median, and nine in ten by under 70."}, "notes": ["BoltzTraP2 interpolated the bands from 476 k-points that symmetry leaves distinct, and misses further points near the edges by about 3 meV.", "Each mass is that of one parabolic band with as many holes and the same conductivity or Seebeck coefficient.", "The values without an axis are for grains of all orientations side by side. In so low a symmetry the axes are the conductivity's principal ones, which are found anew at each doping and temperature.", "While one sign of carrier conducts, the coefficient depends on how the relaxation time changes with energy, and not on its length. The second set of values has scattering in proportion to the density of states, which in doped crystals missed measurements by more, nearly always falling short, and sometimes had the wrong sign.", "The highest power factor is sought among the dopings of 10¹⁷ to 10²¹ per cm³ that give the coefficient the carriers' own sign, and leave the Fermi level within 0.5 eV of the gap.", "Doping only moves the Fermi level in the static crystal's bands, which is crude at 10²¹ per cm³. Phonon drag and polarons are left out, and whether the crystal can be so doped or so heated isn't calculated."], "caution": "Some of these results are doubtful; see the notes after them.", "structure": {"cell": {"a": 10.582, "b": 6.047, "c": 10.328, "beta": 109.21}, "sites": [["Sr", "8f", 0.1371, 0.2038, 0.6311], ["Bi", "4c", 0.25, 0.25, 0], ["Bi", "4e", 0, 0.276, 0.25], ["O", "8f", 0.0786, 0.2313, 0.0647], ["O", "8f", 0.1523, 0.4587, 0.8309], ["O", "8f", 0.1759, 0.027, 0.3736]], "relaxed_in": "r²SCAN", "starting_structure": "a calculated one from the Alexandria database"}, "values": {"net_doping_per_cm3": [1e+18, 1e+19, 1e+20, 1e+21], "seebeck_coefficient_microvolt_per_K": {"300 K": [675, 477, 279, 84], "600 K": [724, 525, 326, 124], "900 K": [733, 550, 352, 150]}, "seebeck_coefficient_with_scattering_by_density_of_states_microvolt_per_K": {"300 K": [652, 454, 262, 91], "600 K": [725, 527, 329, 134], "900 K": [622, 555, 358, 158]}, "seebeck_coefficient_by_axis_microvolt_per_K": {"best conducting": {"300 K": [661, 463, 265, 72], "600 K": [712, 514, 315, 116], "900 K": [731, 543, 345, 147]}, "second": {"300 K": [665, 467, 269, 75], "600 K": [713, 514, 315, 115], "900 K": [720, 541, 343, 149]}, "third": {"300 K": [743, 544, 342, 114], "600 K": [761, 563, 362, 145], "900 K": [753, 572, 372, 155]}}, "conductivity_over_relaxation_time_1e18_per_ohm_m_s": {"300 K": [0.03, 0.3, 3.0, 28], "600 K": [0.027, 0.27, 2.7, 25], "900 K": [0.025, 0.25, 2.5, 23]}, "conductivity_over_relaxation_time_by_axis_1e18_per_ohm_m_s": {"best conducting": {"300 K": [0.041, 0.41, 4.0, 34], "600 K": [0.034, 0.34, 3.4, 29], "900 K": [0.03, 0.3, 3.0, 27]}, "second": {"300 K": [0.035, 0.35, 3.4, 30], "600 K": [0.029, 0.29, 2.9, 26], "900 K": [0.026, 0.26, 2.5, 23]}, "third": {"300 K": [0.013, 0.14, 1.4, 21], "600 K": [0.019, 0.19, 1.9, 21], "900 K": [0.02, 0.2, 2.0, 20]}}, "undoped_seebeck_coefficient_microvolt_per_K": {"900 K": -318}, "undoped_seebeck_coefficient_with_scattering_by_density_of_states_microvolt_per_K": {"900 K": -693}, "undoped_seebeck_coefficient_by_axis_microvolt_per_K": {"best conducting": {"900 K": -398}, "second": {"900 K": -179}, "third": {"900 K": -355}}, "undoped_conductivity_over_relaxation_time_1e18_per_ohm_m_s": {"900 K": 0.0052}, "undoped_conductivity_over_relaxation_time_by_axis_1e18_per_ohm_m_s": {"best conducting": {"900 K": 0.0063}, "second": {"900 K": 0.0048}, "third": {"900 K": 0.0045}}, "undoped_carriers_of_each_sign_per_cm3": {"900 K": 5.8e+16}, "fermi_level_below_the_valence_band_top_eV": {"300 K": [-0.14, -0.08, -0.02, 0.08], "600 K": [-0.33, -0.21, -0.09, 0.07], "900 K": [-0.53, -0.35, -0.17, 0.05]}, "conductivity_mass_in_electron_masses": {"300 K": [0.95, 0.95, 0.95, 1.0], "600 K": [1.0, 1.0, 1.0, 1.1], "900 K": [1.1, 1.1, 1.1, 1.2]}, "seebeck_mass_in_electron_masses": {"300 K": [4.1, 4.1, 4.0, 2.9], "600 K": [3.0, 3.0, 2.9, 2.3], "900 K": [2.4, 2.4, 2.4, 2.0]}, "highest_power_factor_over_relaxation_time_1e10_W_per_m_K2_s": {"300 K": 30, "600 K": 46, "900 K": 55}, "doping_at_that_power_factor_per_cm3": {"300 K": 4e+20, "600 K": 5e+20, "900 K": 7e+20}, "seebeck_coefficient_at_that_power_factor_microvolt_per_K": {"300 K": 171, "600 K": 185, "900 K": 187}, "gap_of_these_bands_eV": 1.29}, "ground_state": {"method": "r²SCAN", "program": "dft", "energy_above_hull_meV_per_atom": 14, "magnetic_order": "none"}, "notes_on_the_results": {"notes": ["The bands are r²SCAN's, corrected by a fit to HSE06's own levels at 36 k-points. Near the edges the fit misses a point that is left out of it by about 3 meV, on average.", "The bands have a gap of 1.29 eV, against a gap of 0.84 eV in r²SCAN with spin–orbit coupling.", "Within 0.3 eV of their top, the valence bands have maxima at a point near k = (0, 0.53, 0) (2 valleys). Here k is in the reciprocal axes of the conventional cell. Valleys with a barrier of under 15 meV between them count as one.", "The undoped crystal's own electrons and holes change the coefficient by 10 μV/K or more up to 10¹⁸ per cm³ at 900 K, and the second set's often at heavier doping and lower temperature too. Those values hang on the gap, and on giving electrons and holes the same relaxation time.", "The undoped values hang on the gap, and the coefficient above all on the assumption that electrons and holes have the same relaxation time. At 900 K they hold only for a perfect crystal, since a real one's defects can outnumber so few carriers. At 300 and 600 K the gap is too wide for the sums to give them.", "The remaining notes are on the crystal's structure and ground state.", "The crystal lies 14 meV per atom above another structure of this formula, a measured one (COD 1008815) in space group P2_1/c.", "At its size, the gap in r²SCAN is typically 20 to 40% too narrow, by our tests, and can be under half the real one."]}, "run_times": {"this_property": ["r²SCAN+SOC single point with band energies, 9 runs (20 atoms, 64 k-points): from 20 s (bands at 39 k-points) to 82 s (bands at 37 k-points) on 16 vCPUs, summing to 7.2 min.", "Gaussian-process model of a hybrid's correction to the bands, 3 runs: 1 s each on 4 vCPUs (Intel Xeon), summing to 3 s.", "HSE06+SOC single point with band energies, 3 runs (20 atoms, 15 k-points, light settings): from 50 s to 2.9 min (both of those: bands at 9 k-points) on 32 vCPUs, summing to 5.3 min.", "BoltzTraP2, band interpolation and Boltzmann transport (20 atoms, 4 bands, 476 irreducible k-points): 4 s on 4 vCPUs (AMD EPYC).", "BoltzTraP2, band interpolation and search for valleys (20 atoms, 4 bands, 476 irreducible k-points): 3 s on 4 vCPUs (AMD EPYC).", "Together these used 4.8 vCPU-hours."]}}